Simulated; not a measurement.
{"step": "cyclo[CH2CH2CH2CHCH]* → cyclo[CH2CH2CHCHCH]* + H*", "face": "Mo₅Si₃(110)", "about": "Part of a network of reactions for the thermal atomic layer deposition of Mo5Si3 on itself. The slab was cut from the crystal at rev-vdW-DF2's lattice (a = 9.661, c = 4.905 Å), and is 6.8 Å thick, with its lowest 39% of atoms held and Si outermost. In rev-vdW-DF2 it had the lowest surface energy of 18 endings of 3 low-index faces that aren't polar, each in its smallest cell, at chemical potentials midway between those of the film's equilibria with its two neighbouring solids. In rev-vdW-DF2's tests of this slab with Cl, CO and an adatom, a finer k-mesh than the energies' moved an energy of adsorption by up to 0.01 eV (0.7%), a wider cell (where the site was the same) by 0.010 eV (0.5%), and more held layers by 0.11 eV (5.8%), where the percentages are of those energies' mean size.", "method": "Plane-wave PAW DFT in our DFT code. rev-vdW-DF2 made the structures and vibrations, from starts that learned potentials proposed, and r²SCAN+rVV10, optB88-vdW and RPBE are single points on those structures. optB88-vdW is close kin to rev-vdW-DF2, so their agreement shows little, and RPBE has no dispersion, so it binds large fragments too weakly. A star marks what is adsorbed. Each fragment is alone in its cell on a clean face, where a film that grows is crowded and rough. Energies are electronic, with no zero-point energy unless they say so. The slab is Mo30Si24, with its lowest 21 atoms held, in a cell of 1.01 nm² by 25 Å, with a dipole correction. Its k-mesh is 2×2 shifted for structures and 3×3 for energies, which are extrapolated from a Gaussian smearing of 0.2 eV. Each energy had a search for lower electronic states. rev-vdW-DF2's also tested for a magnet, and the other methods have spin only where it found one. Wavenumbers are with the slab held still, so by the reduced mass the stretch of a bond to one of its atoms is too low, by up to about half where that atom is much the lighter. Reactants and products are each at their lowest found, and apart, from runs that aren't among those timed here. Free molecules and solids were relaxed in rev-vdW-DF2 too, in cells and meshes of their own, and each method has one cutoff for them and the slab. Atoms count as bonded within 1.22 times the sum of their covalent radii plus 0.1 Å, and hollows of different stacking aren't told apart.", "search": "The learned potential PET-MAD began 18 scans and 40 guesses with the bonds half made, and refined the lowest, which it also tried at 24 other places. Another learned potential climbed from 32 copies of the lowest tops. DFT tried 1 of the lowest paths, and a lower one may exist. Moves between sites and conformers are taken to be faster than the step. One calculator jumped between all these structures, which is the likely cause of any warning on its trajectory's energy.", "known_errors": ["Against 15 barriers of small molecules on Ru, Rh, Ir and NiAl, derived from measurements (three are those of functionals that match molecular beams, one of them RPBE), the mean absolute error was 0.41 eV (46% of the mean size) in rev-vdW-DF2, 0.50 (55%) in r²SCAN+rVV10, 0.35 (39%) in optB88-vdW and 0.16 (18%) in RPBE. On average rev-vdW-DF2 put the 7 from the gas 0.56 eV (77%) too low, the 5 splittings on the surface 0.29 eV (31%) too low and the 3 recombinations 0.28 eV (22%) too high. In rev-vdW-DF2, 29 differences between them of over 0.2 eV (0.87 on average) were 58% off, and 86% had the right sign. So rev-vdW-DF2 missed our pass mark (0.2 eV and 25%, with differences under 50% off and 85% right in sign). RPBE met it. Trends between faces are barely tested. No measured case had a halogen, a precursor or a large ligand, or was on Mo or a silicide.", "A random 162 steps were searched again on PET-MAD alone, about three times as hard and from another seed. In rev-vdW-DF2 its top was over 0.1 eV lower (about 14% of a typical barrier) in 24, and that much higher in 11. Only 10 of the lower ones were converged saddles that lead to the products, and those were at most 0.5 eV lower.", "As a test of the program alone, VASP made r²SCAN+rVV10 single points on the same structures for 1099 steps of smaller fragments without spin. Its barriers differed from our DFT code's by a mean 0.004 eV (0.6% of their mean size), and by at most 0.03."], "outcome": "The top is a saddle that was converged on DFT's forces, with a negative curvature along its mode. DFT relaxations from its two sides gave the structures before and after it. Those could stop at 0.05 eV/Å, so either may be a shelf and no true minimum.", "top_above_the_reactants_eV": {"rev-vdW-DF2": 0.9, "r²SCAN+rVV10": 0.95, "optB88-vdW": 0.99, "RPBE": 1.09, "range": "0.19 eV, 19% of their mean size (0.09 eV without RPBE)"}, "top_above_the_free_molecule_eV": {"rev-vdW-DF2": -0.65, "r²SCAN+rVV10": -0.75, "optB88-vdW": -0.56, "RPBE": 0.53, "range": "1.28 eV, 206% of their mean size (0.19 eV without RPBE)", "signs": "differ, but only by RPBE's"}, "reaction_energy_eV": {"rev-vdW-DF2": 0.33, "r²SCAN+rVV10": 0.36, "optB88-vdW": 0.38, "RPBE": 0.53, "range": "0.20 eV, 50% of their mean size (0.05 eV without RPBE)", "signs": "agree"}, "rates": {"about": "By transition-state theory, at kT/h over the highest in free energy of the top and the two sides, with no tunnelling, diffusion or count of equivalent paths. Where two fragments meet, a constant is per site, and is to be multiplied by both coverages. The adsorbate's atoms vibrate harmonically on a rigid slab, with imaginary modes and those under 50 cm⁻¹ raised to that, which understates the entropy of what is loosely bound.", "°C": [200, 300, 400], "forward": {"rev-vdW-DF2_zero_point_change_to_the_top_eV": -0.16, "rev-vdW-DF2_prefactor_over_the_top_at_300_°C_per_s": "5.4e+12", "log10_rate_constant_per_s": {"rev-vdW-DF2": [4.7, 6.2, 7.2], "r²SCAN+rVV10": [4.2, 5.7, 6.8], "optB88-vdW": [3.8, 5.4, 6.5], "RPBE": [2.7, 4.5, 5.8], "range": [2.0, 1.7, 1.4], "range_without_RPBE": [0.9, 0.8, 0.7]}}, "backward": {"rev-vdW-DF2_zero_point_change_to_the_top_eV": -0.01, "rev-vdW-DF2_prefactor_over_the_top_at_300_°C_per_s": "9.2e+12", "log10_rate_constant_per_s": {"rev-vdW-DF2": [7.0, 8.1, 8.8], "r²SCAN+rVV10": [6.8, 7.9, 8.7], "optB88-vdW": [6.5, 7.7, 8.5], "RPBE": [7.1, 8.2, 8.9], "range": [0.6, 0.5, 0.4], "range_without_RPBE": [0.5, 0.4, 0.3]}}, "from_the_gas": {"about": "Of an ideal gas that is trapped at every collision, and then either leaves or takes this step, on 15 sites a nm².", "collisions_per_site_and_s_at_10_Pa": [9800.0, 8900.0, 8200.0], "log10_chance_per_collision": {"rev-vdW-DF2": [0.0, 0.0, -0.2], "r²SCAN+rVV10": [0.0, 0.0, 0.0], "optB88-vdW": [0.0, -0.2, -0.6], "RPBE": [-10.3, -9.4, -8.7], "range": [10.3, 9.4, 8.7], "range_without_RPBE": [0.0, 0.2, 0.6]}}}, "in_rev-vdW-DF2": {"apart": {"cyclo[CH2CH2CH2CHCH]*": "C to 1 Si (×2)", "cyclo[CH2CH2CHCHCH]*": "C to 1 Si (×2); C to 1 Mo", "H*": "H to 2 Mo"}, "along_the_path": {"before": {"eV_against_the_top_on_the_structures_mesh": -0.84, "parting_C5–H7_Å": 1.1, "bonded": "C to 1 Si (×2)"}, "top": {"eV_against_the_top_on_the_structures_mesh": 0.0, "parting_C5–H7_Å": 1.54, "bonded": "C to 1 Si (×2); C to 1 Mo; H to 2 Mo"}, "after": {"eV_against_the_top_on_the_structures_mesh": -0.28, "parting_C5–H7_Å": 2.14, "bonded": "C to 1 Si (×2); C to 1 Mo; H to 2 Mo"}}, "at_the_top": {"bonds_to_the_slab_Å": {"C1–Si(s)": [1.92], "C3–Si(s)": [1.92], "C5–Mo(s)": [2.49], "H7–Mo(s)": [1.78, 2.15]}, "own_bonds_Å": {"C1–C3": 1.54, "C3–C5": 1.55, "C5–C8": 1.54, "C1–C11": 1.54, "C8–C11": 1.55}, "bader_charge_e": -1.47, "bader_charges_e": {"C1": -0.61, "C3": -0.61, "C5": -0.18, "C8": 0.03, "C11": 0.04}, "work_function_eV": {"clean": 4.92, "with_it": 4.25}, "d_band_centre_of_the_bonded_atoms_when_clean_eV": -0.32, "largest_move_of_a_slab_atom_Å": 0.14, "wavenumbers_cm-1": "915i 59 119 152 222 262 365 483 612 655 679 718 788 851 878 909 941 989 1025 1041 1064 1107 1158 1167 1183 1216 1222 1274 1282 1427 1445 1740 2884 2925 2934 2948 2965 2968 2975", "structure_Å": "C1 0.00 0.00 1.88; H2 -0.69 -0.74 2.30; C3 1.43 -0.53 1.71; H4 1.78 -1.10 2.59; C5 2.25 0.78 1.52; H6 3.29 0.60 1.80; H7 2.83 1.72 0.45; C8 1.55 1.83 2.40; H9 2.13 1.99 3.33; H10 1.49 2.81 1.90; C11 0.14 1.27 2.73; H12 -0.66 2.00 2.54; H13 0.07 1.00 3.80; Si(s) -0.49 0.29 0.05; Si(s) 1.46 -1.49 0.05; Mo(s) 1.98 1.00 -0.94; Mo(s) 3.79 2.97 -1.01"}}, "notes": ["No barrier was sought between the gas and its adsorbed state."], "run_times": ["a search for a fragment's poses with the learned potential PET-MAD (67 atoms): 537 s on 16 vCPUs (AMD EPYC).", "a search for a step's saddles with the learned potential PET-MAD (67 atoms): 806 s on 16 vCPUs (Intel Xeon).", "rev-vdW-DF2 search for a saddle and its ends in our DFT code, with the learned potential PET-MAD choosing the steps (67 atoms): 554 s on 16 vCPUs (AMD EPYC).", "rev-vdW-DF2 relaxation of a slab in our DFT code (54 atoms): 20 s on 16 vCPUs (AMD EPYC).", "rev-vdW-DF2 single point on a slab in our DFT code, with a search for lower electronic states, 3 runs (54 to 67 atoms): 17 to 222 s each on 16 vCPUs (AMD EPYC, Intel Xeon).", "r²SCAN+rVV10 single point on a slab in our DFT code, with a search for lower electronic states, 2 runs (54 to 67 atoms): 51 to 92 s each on 16 vCPUs (AMD EPYC).", "optB88-vdW single point on a slab in our DFT code, with a search for lower electronic states, 2 runs (54 to 67 atoms): 41 to 67 s each on 16 vCPUs (Intel Xeon).", "RPBE single point on a slab in our DFT code, with a search for lower electronic states, 2 runs (54 to 67 atoms): 41 to 42 s each on 16 vCPUs (Intel Xeon).", "searches for saddles and their ends with a learned potential, and not DFT (67 atoms): 17 s on one shared H100.", "rev-vdW-DF2 force constants of an adsorbate by finite differences in our DFT code, 3 runs (67 atoms): 427 to 938 s each on 16 vCPUs (Intel Xeon)."]}